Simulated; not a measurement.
{"molecule": "FCO", "what": "The cross section and rate for the ionisation of fluoroformyl radical by electrons, with its polarisability, in the gas", "formula": "CFO", "about": "Each species is calculated as one molecule in vacuum, in its lowest form found. Molecules are chosen to fill series, and some have never been made.", "series": ["The ions of the acyl radicals XCO, in the gas", "The ions of MOF, in the gas", "The ions of C(O)X, in the gas", "The ions of COFₙ, in the gas"], "method": {"structure": "The lowest form found of the neutral, a doublet, from starts that the learned potential OrbMol-v2 proposed. It was relaxed in ωB97X-D3(BJ), in PySCF.", "cross_section": "The binary-encounter-Bethe (BEB) model of Kim and Rudd (Phys. Rev. A 50, 3954), a formula with no fitted constant, on the binding and kinetic energies of Hartree–Fock orbitals from PySCF 2.15.1. Those are in def2-TZVP. The level with the largest share (98%) of the orbital that ωB97X-D3(BJ)'s ion lacks is moved to ωB97M-V's vertical ionisation energy, as is any that lies above that, and the others keep Hartree–Fock's energies, which are often too deep. The rates depend strongly on those levels, so they're rougher than the peak. It's the total over all the ions that a collision gives, but leaves out excitation followed by autoionisation. Orbitals of like energies are listed together.", "on_G₀W₀'s_levels": "The same sum, on ωB97X-D3(BJ)'s orbitals in that basis, with their binding energies from PySCF's G₀W₀ (density-fitted, by analytic continuation), and with no level moved. Each estimates a band of the photoelectron spectrum, without spin–orbit coupling, though beyond about 20 eV a real band often breaks up into satellites. Levels that DFT puts deeper than 40 eV only keep DFT's energies, and are marked so. A level's make-up is Löwdin's, in the free atoms' orbitals. Each spin has levels of its own, which only roughly stand for the ion's multiplets.", "dipole_and_polarisability": "ωB97M-V without its VV10 term, in PySCF, with all electrons in x2c-TZVPPall and diffuse functions. The polarisability is the electronic part alone, from the dipole in small static fields."}, "checks_against_measurements": ["On 13 measured peak cross sections of main-group molecules (etchants, CO2 and halides of Si, Ga, Ge and Sn), BEB on Hartree–Fock's levels is off by a mean of 1.54 Å² (20.6%), and it misses the limits that were set beforehand (20% in values, 50% in their differences, and 85% of those with the right sign). Its mean signed error is -9.8%, and its largest is 3.71 Å². Its differences between related molecules are 38% off, and 10 of the 11 that are clearly not zero have the right sign. On those 13, BEB on G₀W₀'s levels is off by 22.7%, and misses the limits too. On 7 more (alcohols, oxides of nitrogen and C2H2), which are too few to judge, the two are off by 12.5% and 20.6%, or 16.1% and 19.5% with a rough value for SiMe4.", "The rates, and the cross sections away from the peak, aren't checked.", "On 240 measured photoelectron bands up to 20 eV, of 50 small closed-shell molecules with no metal (matched in order), G₀W₀ is off by a mean of 0.24 eV (1.6%) and at most 1.0 eV, which passes the limit of 3% that was set beforehand. On 58 measured first bands of closed shells, many with heavy atoms, G₀W₀ is off by a mean of 0.15 eV (1.3%) and at most 0.5 eV, which passes the limit of 3% that was set beforehand. Radicals' aren't checked.", "On 16 measured polarisabilities (of hydrides, halides, three metallocenes and OsO4), ωB97M-V is off by a mean of 0.31 Å³ (3.6%), which passes the limit of 6% that was set beforehand, as do its trends. It had no case like this one, so this counts as unchecked."], "vertical_ionisation_energy_eV": {"ωB97M-V": 11.25, "PBE0-D3(BJ)": 11.46, "r²SCAN-D4": 11.4, "B2GP-PLYP-D3(BJ)": 11.22, "CCSD(T)": 11.06}, "Hartree–Fock_orbitals_[binding_eV,kinetic_eV,electrons]": [[12.9, 66.1, 1, "moved to the ionisation energy"], [15.4, 62.6, 1], [15.8, 59.8, 1], [16.3, 62.7, 1], [17.4, 72.2, 1], [19.7, 74.5, 1], [20.3, 75.9, 2], [20.8, 73.7, 2], [21.5, 70.4, 1], [23.6, 78.4, 1], [25.2, 78.2, 1], [40.2, 78.2, 2], [46.2, 99.9, 2], [311.4, 436.2, 2], [561.4, 794.4, 2], [717.7, 1013.4, 2]], "BEB_cross_section_Å²": {"12 eV": 0.0228, "15 eV": 0.119, "20 eV": 0.475, "30 eV": 1.55, "50 eV": 2.82, "70 eV": 3.37, "100 eV": 3.62, "200 eV": 3.3, "500 eV": 2.16, "1000 eV": 1.37}, "its_peak": {"eV": 111, "Å²": 3.63}, "BEB_rate_coefficient_for_Maxwellian_electrons_m³_per_s": {"kT = 2 eV": {"value": 2e-17, "with_the_methods'_highest_and_lowest_ionisation_energies": [1.8e-17, 2.2e-17]}, "kT = 3 eV": {"value": 2.2e-16, "with_the_methods'_highest_and_lowest_ionisation_energies": [2.1e-16, 2.3e-16]}, "kT = 5 eV": {"value": 2e-15, "with_the_methods'_highest_and_lowest_ionisation_energies": [2e-15, 2.1e-15]}, "kT = 10 eV": {"value": 1.5e-14, "with_the_methods'_highest_and_lowest_ionisation_energies": [1.5e-14, 1.5e-14]}}, "on_G₀W₀'s_levels": {"G₀W₀_levels_[binding_eV,kinetic_eV,electrons,make-up]": [[11.3, 66.2, 1, "32% O 2p, 27% C 2s"], [14.6, 69.5, 1, "61% O 2p, 24% F 2p"], [15.4, 72.2, 3, "55% O 2p, 33% F 2p"], [18.0, 71.0, 1, "47% F 2p, 30% O 2p"], [18.3, 74.9, 1, "44% O 2p, 34% F 2p"], [18.6, 68.9, 2, "63% F 2p, 22% C 2p"], [18.8, 75.2, 1, "59% O 2p"], [18.9, 65.1, 1, "51% F 2p, 24% C 2p"], [21.8, 81.9, 1, "62% F 2p"], [22.5, 82.0, 1, "61% F 2p"], [34.9, 80.3, 2, "56% O 2s"], [40.0, 99.3, 2, "75% F 2s"], [284.7, 435.6, 2, "100% C 1s", "DFT's"], [525.0, 793.8, 2, "100% O 1s", "DFT's"], [675.9, 1012.8, 2, "100% F 1s", "DFT's"]], "BEB_cross_section_Å²": {"12 eV": 0.0205, "15 eV": 0.122, "20 eV": 0.619, "30 eV": 1.88, "50 eV": 3.26, "70 eV": 3.83, "100 eV": 4.08, "200 eV": 3.67, "500 eV": 2.39, "1000 eV": 1.51}, "its_peak": {"eV": 107, "Å²": 4.08}, "BEB_rate_coefficient_for_Maxwellian_electrons_m³_per_s": {"kT = 2 eV": 2.2e-17, "kT = 3 eV": 2.6e-16, "kT = 5 eV": 2.5e-15, "kT = 10 eV": 1.8e-14}, "agreement": "Its first level, at 11.31 eV, is 1% above ωB97M-V's vertical ionisation energy. Its peak is 12% above that on Hartree–Fock's levels, and its rate at kT = 3 eV is 18% above theirs."}, "in_ωB97M-V": {"dipole_moment_D": 0.75, "mean_polarisability_Å³": 2.64}, "atoms_in_ωB97X-D3(BJ)_Å": "C 0.000 0.000 0.000; O -0.296 0.618 0.943; F 1.224 -0.263 -0.448", "run_times": ["ωB97X-D3(BJ) relaxations of a neutral species, with its vibrations, and its single points in four functionals and with spin–orbit coupling, and its ions at that structure, its Hartree–Fock orbitals and its dipole in small fields, in PySCF (3 atoms): 75 s on 4 vCPUs (AMD EPYC).", "ωB97X-D3(BJ) single points of a neutral and its cation, with the neutral's Hartree–Fock orbitals and G0W0 levels, in PySCF (3 atoms): 11 s on 4 vCPUs (AMD EPYC)."]}